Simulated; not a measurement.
{"formula": "EuBS3O12", "space_group": "C2/c", "property": "electric field gradients and quadrupole couplings", "method": {"name": "r²SCAN", "program": "dft", "known_error": "In our tests on 74 crystals, none a known magnet or with a U, 83 quadrupole couplings lay typically 10% from the measured ones, but small ones can be far off, and in four salts with nearly degenerate d orbitals Fe's Mössbauer splittings were mostly 1.6 to 3 times too large."}, "notes": ["The gradients are for atoms at rest. Vzz is the tensor's principal value of largest size. A coupling is the size of eQVzz/h, for the isotope's tabulated quadrupole moment Q (Stone, IAEA, INDC(NDS)-0833, 2021). A site's number counts its element's sites in the structure's order.", "Spin–orbit coupling is left out, which can move the gradients at and beside Eu. In our tests it moved some heavy elements' by next to nothing, and Bi's in Bi₂Se₃ by over half.", "The gradients are those of the magnetic state, whose order, uneven filling of the orbitals or slight distortion can give a site a gradient or an asymmetry that the structure's symmetry forbids. Where it makes a site's atoms differ, the largest is given. An NQR line leaves out the hyperfine field of that order, which would split it.", "The remaining notes are on the crystal's structure and ground state.", "r²SCAN puts Eu's filled 4f levels too high, which narrows the gap of a compound of divalent Eu or closes it, and its volume can be 5% too small. It also binds trivalent Eu too weakly, by about 0.6 eV for each Eu atom beyond its usual error, in our test against measurement.", "Beside the open 4f shell of trivalent Ce, Eu or Yb, the gap in r²SCAN usually opens at the 4f levels, and was 4 to 8 times too narrow in our tests on five oxides.", "r²SCAN can choose the wrong magnetic order, or give one to a crystal that really has none."], "caution": "Some of these results are doubtful; see the notes after them.", "structure": {"cell": {"a": 13.626, "b": 11.512, "c": 11.149, "beta": 93.5}, "sites": [["Eu", "8f", 0.1871, 0.0493, 0.1559], ["B", "8f", -0.0006, 0.3302, 0.9716], ["S", "8f", 0.0775, 0.1506, 0.4194], ["S", "8f", 0.1275, 0.4862, 0.0769], ["S", "8f", 0.1375, 0.2017, 0.8623], ["O", "8f", 0.0213, 0.1208, 0.1261], ["O", "8f", 0.0338, 0.2489, 0.8836], ["O", "8f", 0.0417, 0.4316, 0.5961], ["O", "8f", 0.0776, 0.2778, 0.4624], ["O", "8f", 0.0795, 0.3673, 0.0604], ["O", "8f", 0.111, 0.0795, 0.5215], ["O", "8f", 0.1202, 0.1089, 0.7753], ["O", "8f", 0.1493, 0.1512, 0.328], ["O", "8f", 0.1766, 0.4821, 0.4708], ["O", "8f", 0.1812, 0.16, 0.9769], ["O", "8f", 0.186, 0.4796, 0.1881], ["O", "8f", 0.1938, 0.2973, 0.8152]], "relaxed_in": "r²SCAN", "starting_structure": "a measured one from the Crystallography Open Database"}, "values": {"sites": {"Eu": {"Vzz_1e21_V_per_m2": null}, "B": {"Vzz_1e21_V_per_m2": 0.44, "asymmetry": 0.58, "Vzz_axis": "at 81° to its shortest bond (to O)", "isotope": "11B", "quadrupole_coupling_size_MHz": 0.429, "highest_NQR_line_MHz": 0.226}, "S1": {"Vzz_1e21_V_per_m2": 4.19, "asymmetry": 0.11, "isotope": "33S", "quadrupole_coupling_size_MHz": 7.03, "highest_NQR_line_MHz": 3.52}, "S2": {"Vzz_1e21_V_per_m2": -4.96, "asymmetry": 0.74, "isotope": "33S", "quadrupole_coupling_size_MHz": 8.33, "highest_NQR_line_MHz": 4.53}, "S3": {"Vzz_1e21_V_per_m2": 4.9, "asymmetry": 0.21, "isotope": "33S", "quadrupole_coupling_size_MHz": 8.22, "highest_NQR_line_MHz": 4.14}, "O1": {"Vzz_1e21_V_per_m2": 13.8, "asymmetry": 0.11, "isotope": "17O", "quadrupole_coupling_size_MHz": 8.55, "highest_NQR_line_MHz": 2.56}, "O2": {"Vzz_1e21_V_per_m2": 16.4, "asymmetry": 0.37, "isotope": "17O", "quadrupole_coupling_size_MHz": 10.2, "highest_NQR_line_MHz": 2.97}, "O3": {"Vzz_1e21_V_per_m2": 16.5, "asymmetry": 0.31, "isotope": "17O", "quadrupole_coupling_size_MHz": 10.2, "highest_NQR_line_MHz": 3.02}, "O4": {"Vzz_1e21_V_per_m2": 15.9, "asymmetry": 0.46, "isotope": "17O", "quadrupole_coupling_size_MHz": 9.84, "highest_NQR_line_MHz": 2.84}, "O5": {"Vzz_1e21_V_per_m2": 16.2, "asymmetry": 0.39, "isotope": "17O", "quadrupole_coupling_size_MHz": 10.0, "highest_NQR_line_MHz": 2.93}, "O6": {"Vzz_1e21_V_per_m2": 13.5, "asymmetry": 0.05, "isotope": "17O", "quadrupole_coupling_size_MHz": 8.33, "highest_NQR_line_MHz": 2.5}, "O7": {"Vzz_1e21_V_per_m2": 13.8, "asymmetry": 0.06, "isotope": "17O", "quadrupole_coupling_size_MHz": 8.52, "highest_NQR_line_MHz": 2.55}, "O8": {"Vzz_1e21_V_per_m2": 13.4, "asymmetry": 0.13, "isotope": "17O", "quadrupole_coupling_size_MHz": 8.27, "highest_NQR_line_MHz": 2.47}, "O9": {"Vzz_1e21_V_per_m2": 13.4, "asymmetry": 0.02, "isotope": "17O", "quadrupole_coupling_size_MHz": 8.29, "highest_NQR_line_MHz": 2.49}, "O10": {"Vzz_1e21_V_per_m2": 13.7, "asymmetry": 0.07, "isotope": "17O", "quadrupole_coupling_size_MHz": 8.51, "highest_NQR_line_MHz": 2.55}, "O11": {"Vzz_1e21_V_per_m2": 13.7, "asymmetry": 0.05, "isotope": "17O", "quadrupole_coupling_size_MHz": 8.47, "highest_NQR_line_MHz": 2.54}, "O12": {"Vzz_1e21_V_per_m2": 13.5, "asymmetry": 0.02, "isotope": "17O", "quadrupole_coupling_size_MHz": 8.38, "highest_NQR_line_MHz": 2.51}}}, "ground_state": {"method": "r²SCAN", "program": "dft", "energy_above_hull_meV_per_atom": 0, "magnetic_order": "ferromagnetic", "kind_of_order_is_decided_in_this_method": false}, "notes_on_the_results": {"notes": ["In 10²¹ V/m², Vzz comes out as −12.0 (asymmetry 1.00) at Eu. That isn't given as a value, since the f shell isn't half full, and this calculation can't be relied on for which of its orbitals are filled.", "By Löwdin's projections, B's p orbital along the axis of Vzz holds 0.55 electrons, and the two across it 0.57 each on average. These counts move charge from anions to cations, so they compare only between sites with like neighbours, and to about 0.03 electron. In our tests an imbalance of under 0.2 electron followed the gradient poorly.", "Where the asymmetry is near 1, Vzz's sign and axis say little.", "The remaining notes are on the crystal's structure and ground state.", "Its Eu has a moment of about 6 μB, which marks it as trivalent, or nearly so. The real trivalent ion has no moment in its ground state, since its orbital moment, which is left out here, cancels its spin. r²SCAN also puts its one empty majority-spin 4f level at or just above the Fermi level, which closes any real gap or makes it far too narrow.", "The magnetic order is undecided, since the lowest states are too close to rank with confidence."]}, "run_times": {"this_property": ["r²SCAN single point with electric field gradients (68 atoms, 48 k-points, spin-polarised): 12 min on 32 vCPUs (AMD EPYC).", "r²SCAN single point (68 atoms, 48 k-points, spin-polarised): 12 min on 32 vCPUs (AMD EPYC).", "Together these used 13 vCPU-hours."]}}